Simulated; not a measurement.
{"formula": "Li4FeN2", "space_group": "P-1", "property": "orbital make-up of the electronic states", "method": {"name": "r²SCAN, with Löwdin's projections of the states", "program": "our DFT code", "known_error": "In our tests on 61 crystals, our DFT code and VASP agreed within 0.05 eV on a centre and 1 point on a share nine times in ten, but another choice of orbitals often changes a share by 10 to 60% of itself, and typically moves a centre by 0.1 eV, or by 0.3 for an early metal's d and 0.7 for a metal's p."}, "notes": ["Our DFT code projects the states on free atoms' orbitals, made orthogonal by Löwdin's method, and our own script averages over energy, so counts and shares are approximate.", "A shell's centre is the mean energy of the middle 80% of its filled states, over all its element's atoms, and its marks are the means around their 10% and 90% points. Its count includes its share of the bonds, so a formally empty shell has one too.", "What a shell has below the lowest energy that is counted, as in the 2s bands of N, O and F, is left out, so its count can be short.", "Energies are from the valence-band top, and states are counted down to −12 eV. A shell may have gaps between its marks, so its centre is a mean and needn't be a level. Weight in a distant band can pull a mark far out, and the centre too.", "The shares of the highest filled and the lowest empty state are means over any states that are degenerate with them. Those within 0.3 eV can differ, since a flatter band nearby can outweigh that state.", "The rest of the states lies in shells that aren't named, such as most elements' outer s, or in no orbital, as between the atoms. Most metals' empty p shells aren't projected on, so their neighbours' counts and shares take in part of that weight.", "The remaining notes are on the crystal's structure and ground state.", "r²SCAN can choose the wrong magnetic order, or give one to a crystal that really has none.", "r²SCAN puts the magnetic metals Cr, Fe and Co too low in energy beside many of their compounds, so this crystal's energy above the hull may be too high."], "caution": "The crystal's structure or ground state is in some doubt; see the notes after the results.", "structure": {"cell": {"a": 5.162, "b": 5.766, "c": 6.701, "alpha": 90.11, "beta": 110.13, "gamma": 114.69}, "sites": [["Li", "2i", 0.0344, 0.1337, 0.1391], ["Li", "2i", 0.0845, 0.1607, 0.6396], ["Li", "2i", 0.1736, 0.5685, 0.4123], ["Li", "2i", 0.2205, 0.6109, 0.9398], ["Fe", "2i", 0.4838, 0.9966, 0.3214], ["N", "2i", 0.0973, 0.7757, 0.1536], ["N", "2i", 0.1396, 0.792, 0.6614]], "relaxed_in": "r²SCAN", "starting_structure": "a calculated one from the Materials Project"}, "values": {"filled_shells": {"Fe 3d": {"electrons_per_atom": 6.4, "centre_eV": -2.85, "lower_mark_eV": -4.6, "upper_mark_eV": -0.5}, "N 2p": {"electrons_per_atom": 4.7, "centre_eV": -2.48, "lower_mark_eV": -4.3, "upper_mark_eV": -0.7}}, "shares_within_0.3_eV_of_the_valence_band_top_percent": {"N 2p": 60, "Fe 3d": 32, "the rest": 8}, "shares_within_0.3_eV_of_the_conduction_band_bottom_percent": {"Fe 3d": 51, "N 2p": 20, "the rest": 29}, "shares_of_the_highest_filled_state_percent": {"N 2p": 62, "Fe 3d": 32, "the rest": 6}, "shares_of_the_lowest_empty_state_percent": {"Fe 3d": 54, "N 2p": 24, "the rest": 22}}, "ground_state": {"method": "r²SCAN", "program": "our DFT code", "energy_above_hull_meV_per_atom": 103, "magnetic_order": "antiferromagnetic", "kind_of_order_is_decided_in_this_method": false}, "notes_on_the_results": {"notes": ["The remaining notes are on the crystal's structure and ground state.", "The crystal's relaxation began in space group Immm with 7 atoms in the primitive cell, and didn't keep that symmetry.", "The magnetic order is undecided, since the orders that were compared may have ended in different structures or states.", "Against the structure on which the magnetic orders were first compared, the lowest one's relaxation strains the crystal by up to 16.2% and shifts atoms by up to 1.39 Å.", "Without a U, the gap in r²SCAN of a compound with moments on an open d shell can be several times too narrow."]}, "run_times": {"this_property": ["Our DFT code, r²SCAN single point with density of states (56 atoms, 4×4×4 k-mesh, 392-point k-mesh for the density of states, spin-polarised): 18 min on 16 vCPUs (Intel Xeon)."]}}